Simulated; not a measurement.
{"formula": "LaAuO2", "space_group": "R-3m", "property": "band gap under pressure", "method": {"name": "r²SCAN, from cells of slightly less and more volume with the shape and atoms relaxed, at 0 K", "program": "dft", "known_error": "In our tests of r²SCAN on nine mostly stiff crystals without moments, the gap's dE/d ln V was on average 1.0 eV from the measured one and its dE/dP 7 meV per GPa, though a soft crystal's error per GPa can be many times that."}, "notes": ["The slopes leave out spin–orbit coupling, which can change them.", "The remaining notes are on the crystal's structure and ground state.", "In our tests on compounds of Rh, Ir, Pd, Pt or Au with oxygen or a halogen, the gap in r²SCAN was typically 30 to 50% narrower than HSE06's, which may itself be too wide.", "With spin–orbit coupling a gap in r²SCAN is usually too narrow, so it needn't be nearer the real one than the gap without."], "caution": "Some of these results are doubtful; see the notes after them.", "values": {"gap_slope_with_pressure_meV_per_GPa": -2.6, "gap_slope_with_log_volume_eV": 0.27, "least_direct_gap_slope_with_log_volume_eV": 1.27, "hydrostatic_bulk_modulus_GPa": 104}, "structure": {"cell": {"a": 3.882, "c": 17.834}, "sites": [["La", "3a", 0, 0, 0], ["Au", "3b", 0, 0, 0.5], ["O", "6c", 0, 0, 0.3878]], "relaxed_in": "r²SCAN", "starting_structure": "a calculated one from the Alexandria database"}, "ground_state": {"method": "r²SCAN", "program": "dft", "energy_above_hull_meV_per_atom": 62, "band_gap_eV": 2.86, "band_gap_with_spin_orbit_eV": 2.58, "magnetic_order": "none"}, "notes_on_the_results": {"notes": ["With 2% less and more volume (steps of 0.02 in ln V), and the shape and atoms relaxed, the pressure changes by +2.18 and −1.99 GPa, which is a bulk modulus of 104 GPa. Each 1% of volume changes a by 0.40% and c by 0.19%.", "The r²SCAN gap changes by −6 meV when squeezed and by +5 meV when stretched, so dE/d ln V is 0.27 eV and dE/dP is −2.6 meV per GPa.", "The least direct gap changes by −27 meV when squeezed and by +24 meV when stretched, so its dE/d ln V is 1.27 eV and its dE/dP is −12.2 meV per GPa.", "A slope of under 1 eV in the volume is within the method's error, so even its sign is unsure."]}, "run_times": {"this_property": ["r²SCAN relaxation in a fixed cell, 5 runs (4 atoms, 500 k-points): from 9 s (1 step) to 12 s (3 steps) on 4 vCPUs (Intel Xeon), summing to 51 s.", "r²SCAN single point with band energies, 3 runs (4 atoms, 108 k-points, bands at 37 k-points): 7 to 8 s each on 4 vCPUs (Intel Xeon), summing to 22 s.", "Together these used 4.9 vCPU-minutes."]}}